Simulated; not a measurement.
{"conductor": "Al (fcc)", "boundary": "Σ15 (5-12)[11-2] symmetric tilt boundary", "disorientation_deg": 48.2, "series": ["The resistance of grain boundaries in Al (fcc): symmetric tilt about [11-2]", "The resistance of the Σ15 (5-12)[11-2] symmetric tilt boundary in cubic conductors"], "method": "Landauer transmission at zero bias between two semi-infinite perfect crystals, from plane-wave PAW DFT in our DFT code, in r²SCAN, PBEsol and LAK (the meta-GGA of Lebeda, Aschebrock and Kümmel), all on one structure. The junction's potential comes from a slab of 137 atoms, with about 15 Å or more of each crystal, k-points that span 38 Å or more, a Gaussian smearing of 0.1 eV and no search for lower electronic states. Each crystal's potential comes from a bulk run of its own. The plane waves fade out smoothly around 300 eV in r²SCAN, 300 eV in PBEsol and 570 eV in LAK. The conductance per area, G, is averaged over the electrons' energies at 300 K, with the atoms at rest, and is summed over 966 inequivalent k-points in r²SCAN, which the program refined. With G₁ and G₂ the perfect crystals' ballistic conductances, the specific resistance is 1/G − (1/G₁ + 1/G₂)/2, a formula that takes the arriving electrons' directions to be randomised. 1 fΩ m² is 10⁻¹⁵ Ω m². In r²SCAN, PBEsol and LAK we left out the program's second self-consistent run, at 300 K and on refined k-points.", "structure_found_by": "The clean boundary is flat, ordered and at 0 K. 764 trials on interatomic potentials, ranked by the learned potential PET-MAD, proposed its forms. r²SCAN relaxed the best in a periodic bicrystal, whose boundaries are about 14 Å apart, and this is the lowest that ended soundly, or the simplest that ties with it. It was then set between two perfect crystals at r²SCAN's lattice, which were held at the offset of that bicrystal's grains, and r²SCAN relaxed the 21 Å between them again, in a slab with about 7 Å or more of each.", "tests": "On 15 ordered grain boundaries in 11 conductors, 25 Å of each crystal in the slab changed the resistance by at most 0.5%. Relaxing a region about 10 Å thicker around each of those boundaries changed its resistance by at most 2%. As a second code, SIESTA with TBtrans repeated 200 of our smaller ordered boundaries in PBEsol, on the same structures and by the same formula. Of those, 95 had a guest, and 183 were drawn at random. It gave no result on 2 more. Our DFT code's whole resistance differed from SIESTA's by a median 1.3%, and by at most 20%.", "lab_check": "This method missed its lab check. As a share of what measured polycrystals show for each boundary crossed, which is itself uncertain by up to twofold, the median resistance of clean coincidence boundaries was about 90% in Al, 20% in Cu and 20% in Ni. Against less certain measurements it was about 50% in Au and 80% in Mo. Aluminium's coherent twin resisted 9 times as much as in its one measurement, in each of two programs. Earlier studies by this method missed too, as real boundaries in bulk metals resisted more than the calculated ones.", "results": {"r²SCAN": {"specific_resistance_fOhm_m2": 0.305, "conductance_per_fOhm_m2": 0.9967, "perfect_crystal's_ballistic_conductance_per_fOhm_m2": 1.43, "percent_of_channels_reflected": 30.4, "program's_estimate_of_the_k_sum's_error_in_the_conductance_percent": 0.7}, "PBEsol": {"specific_resistance_fOhm_m2": 0.271, "conductance_per_fOhm_m2": 1.071, "perfect_crystal's_ballistic_conductance_per_fOhm_m2": 1.51, "percent_of_channels_reflected": 29.1, "program's_estimate_of_the_k_sum's_error_in_the_conductance_percent": 0.6}, "LAK": {"specific_resistance_fOhm_m2": 0.314, "conductance_per_fOhm_m2": 0.9744, "perfect_crystal's_ballistic_conductance_per_fOhm_m2": 1.4, "percent_of_channels_reflected": 30.6, "program's_estimate_of_the_k_sum's_error_in_the_conductance_percent": 0.7}}, "range_across_methods_as_percent_of_their_mean": 14.3, "resistivity_that_one_such_boundary_across_a_line_every_10_nm_would_add_uOhm_cm": {"r²SCAN": 3.05, "PBEsol": 2.71, "LAK": 3.14}, "copper_calculated_likewise": {"boundary": "Σ15 (5-12)[11-2] symmetric tilt boundary", "specific_resistance_fOhm_m2": {"r²SCAN": 0.128, "PBEsol": 0.127, "LAK": 0.132}, "this_boundary's_over_that": {"r²SCAN": 2.4, "PBEsol": 2.1, "LAK": 2.4}}, "the_boundary": {"about": "In r²SCAN, for the clean boundary in the periodic bicrystal. A bond joins atoms within 3.41 Å. An atom is disturbed if its neighbours lie, as a root mean square, over a tenth of the shortest bond from their places in either grain.", "lattice_constants_A": [3.995, 3.995, 3.995], "energy_J_m2": 0.623, "excess_volume_A3_per_A2": 0.47, "repeat's_area_A2": 43.7, "the_boundary's_plane_is": "a mirror", "disturbed_atoms_per_nm2": 25.2, "net_bonds_missing_per_nm2": 11.4, "shortest_distances_A": {"bicrystal": {"Al–Al": 2.51}, "bulk": {"Al–Al": 2.82}}}, "its_electrons": {"method": "r²SCAN", "percent_reflected_at_0.15_eV_below_the_Fermi_level_at_it_and_0.15_eV_above": [29, 30, 31]}, "structure": {"repeat_in_the_plane_A": [[4.8924, 0.0, 0.0], [0.0, 8.9323, 0.0]], "lower_crystal": {"fills_the_heights_below_A": 4.066, "vectors_A": [[-4.8924, 0.0, 0.0], [0.0, -8.9323, 0.0], [-0.8154, 2.6797, 0.3647]], "atoms_A": [["Al", 2.446, 0.0, 7.166]]}, "atoms_between_A": [["Al", 4.069, 5.36, 4.253], ["Al", 3.247, 8.041, 4.621], ["Al", 2.433, 1.786, 4.982], ["Al", 1.613, 4.467, 5.348], ["Al", 0.795, 7.148, 5.706], ["Al", -0.021, 0.895, 6.076], ["Al", 4.048, 3.578, 6.444], ["Al", 3.234, 6.258, 6.806], ["Al", 2.427, -0.005, 7.178], ["Al", 1.601, 2.683, 7.542], ["Al", 0.784, 5.363, 7.891], ["Al", -0.021, 8.024, 8.251], ["Al", 4.047, 1.8, 8.623], ["Al", 3.224, 4.495, 9.001], ["Al", 2.405, 7.117, 9.379], ["Al", 1.605, 0.898, 9.729], ["Al", 0.79, 3.604, 10.095], ["Al", 4.835, 6.195, 10.505], ["Al", 4.069, 8.902, 10.736], ["Al", 3.251, 2.765, 11.161], ["Al", 2.348, 5.294, 11.736], ["Al", 1.576, 7.998, 11.904], ["Al", 0.805, 1.901, 12.257], ["Al", 4.775, 4.418, 12.927], ["Al", 4.011, 7.135, 12.988], ["Al", 3.22, 0.938, 13.075], ["Al", 2.303, 3.471, 14.332], ["Al", 0.746, 0.108, 14.332], ["Al", 1.589, 6.3, 14.332], ["Al", 3.22, 0.938, 15.588], ["Al", 4.011, 7.135, 15.675], ["Al", 4.775, 4.418, 15.737], ["Al", 0.805, 1.901, 16.406], ["Al", 1.576, 7.998, 16.759], ["Al", 2.348, 5.294, 16.927], ["Al", 3.251, 2.765, 17.502], ["Al", 4.069, 8.902, 17.927], ["Al", 4.835, 6.195, 18.158], ["Al", 0.79, 3.604, 18.568], ["Al", 1.605, 0.898, 18.934], ["Al", 2.405, 7.117, 19.284], ["Al", 3.224, 4.495, 19.663], ["Al", 4.047, 1.8, 20.04], ["Al", -0.021, 8.024, 20.412], ["Al", 0.784, 5.363, 20.772], ["Al", 1.601, 2.683, 21.122], ["Al", 2.427, -0.005, 21.485], ["Al", 3.234, 6.258, 21.857], ["Al", 4.048, 3.578, 22.22], ["Al", -0.021, 0.895, 22.588], ["Al", 0.795, 7.148, 22.957], ["Al", 1.613, 4.467, 23.315], ["Al", 2.433, 1.786, 23.682], ["Al", 3.247, 8.041, 24.042], ["Al", 4.069, 5.36, 24.41]], "upper_crystal": {"fills_the_heights_above_A": 24.597, "vectors_A": [[4.8924, 0.0, 0.0], [0.0, 8.9323, 0.0], [0.8154, -2.6797, 0.3647]], "atoms_A": [["Al", 2.446, 0.0, 21.497]]}}, "run_times": ["r²SCAN relaxation between two leads, in our DFT code (93 atoms): 71 s on 32 vCPUs (Intel Xeon).", "r²SCAN transmission in our DFT code (137 atoms): 2,063 s on 32 vCPUs (Intel Xeon).", "PBEsol transmission in our DFT code (137 atoms): 1,178 s on 32 vCPUs (AMD EPYC 9755).", "LAK transmission in our DFT code (137 atoms): 1,819 s on 32 vCPUs (AMD EPYC 9755)."]}